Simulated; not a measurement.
{"formula": "Ba2LaTaO6", "space_group": "P2_1/c", "property": "point defect", "of": {"defect": "Ti on Ta's site"}, "method": {"name": "HSE06 supercell at one k-point, with the atoms held where r²SCAN left them after a search in PBEsol, and corrected for its size", "program": "VASP 6.6.1, with our DFT code for the band gap and the permittivities, and pydefect 0.10.1 for the correction"}, "notes": ["Charges from +3 to −2 were calculated, in a supercell of 80 atoms whose images lie 12.2 Å apart. There, at one mean-value k-point, away from Γ, VASP relaxed 18 defect structures with PBEsol, and then, with r²SCAN, the best at each charge that the defect held. A relaxation stops, often at its first step in the second functional, once it is predicted to gain under 4 meV more in the first or 8 meV in the second, and that gain is counted. One that runs out of steps may have up to 50 meV left. The size correction (after Kumagai and Oba) uses a static permittivity of 31 to 47 by axis.", "This Ti has no valence electron left to give once the defect's charge is −1, so at +1 the further holes are on the host's atoms. Only the nearest neighbours are listed, so longer bonds may be left out.", "In such a compound of Ta, HSE06's gap may be too wide as well as too narrow, and the levels' depths err with it.", "The remaining notes are on the crystal's structure and ground state.", "In a wide-gap oxide of Ti, V, Nb, Ta, Mo or W, the gap in r²SCAN is typically 0 to 15% below the measured edge of absorption, by our tests."], "caution": "Some of these results are doubtful; see the notes after them.", "structure": {"cell": {"a": 6.165, "b": 6.097, "c": 10.537, "beta": 125.15}, "sites": [["Ba", "4e", 0.2585, 0.0067, 0.752], ["La", "2a", 0, 0, 0], ["Ta", "2d", 0.5, 0, 0.5], ["O", "4e", 0.2029, 0.0045, 0.2737], ["O", "4e", 0.3053, 0.7222, 0.0387], ["O", "4e", 0.3227, 0.2395, 0.5391]], "relaxed_in": "r²SCAN", "starting_structure": "a calculated one from the Materials Project"}, "values": {"host_band_gap_eV": 5.09, "stable_charges": null, "transition_levels": [{"charges": "+1/-1", "above_valence_band_eV": null, "below_conduction_band_eV": null}, {"charges": "-1/-2", "above_valence_band_eV": 4.72, "below_conduction_band_eV": 0.37}]}, "ground_state": {"method": "r²SCAN", "program": "our DFT code", "energy_above_hull_meV_per_atom": 0, "magnetic_order": "none"}, "notes_on_the_results": {"notes": ["VASP then ran HSE06 on five of the defect's structures and on the perfect cell, with the atoms held. Those are the states that were stable in r²SCAN or might become so, with any other spin that lay lowest in PBEsol but that neither of the two could hold, and the hybrid hasn't tested any other charge. The valence-band top is the perfect cell's highest level, moved by r²SCAN's step from its k-point to the true top, and the gap of 5.1 eV is HSE06's by our DFT code. These values leave out spin–orbit coupling, which narrows the ground state's gap by 0.02 eV.", "The study in r²SCAN has these doubts. At a charge of +1, but for the move of the valence-band top to HSE06's, holes are bound hardly more deeply than in the perfect crystal, if at all, and may lie on the host. So that charge isn't counted. Whether a charge more positive than −1 is stable isn't known, since that turns on an energy that this method can't give. The hybrid ran only on its structures, so a level beside a charge of +1 isn't settled here either.", "A charge of +2 isn't counted, since its last carriers are probably the band's own, which only so small a cell holds near the defect.", "As the Fermi level rises through the gap, the defect's charge seems to go from +2 to +1, then −1, then −2. (+2/+1) isn't settled, and came out 0.04 eV above the valence-band top and 5.06 eV below the conduction-band bottom. (+1/−1) isn't settled, and came out 1.31 eV above the valence-band top and 3.79 eV below the conduction-band bottom. It takes more than one electron at once (negative U), and there the charge 0 lies 0.36 eV higher. (−1/−2) lies 4.72 eV above the valence-band top and 0.37 eV below the conduction-band bottom.", "Counting from the valence-band top, the study from r²SCAN's energies, in the same gap, has (+1/−1) at 1.23 eV; (−1/−2) at 4.96 eV. Not all of that study's levels are settled.", "At a charge of −1, it has 6 O at 2.00 Å, where Ta had 6 O at 2.00 Å. At a charge of −2, with one unpaired electron and 89% of the atoms' spin on one Ti, it has 6 O at 2.04 to 2.08 Å, where Ta had 6 O at 2.00 Å. At a charge of +1, it has 6 O at 1.85 to 2.13 Å, where Ta had 6 O at 2.00 Å, and one O atom has moved 1.0 Å off its site, and two O have formed a bond of 1.51 Å. At a charge of +2, with one unpaired electron and 38% of the atoms' spin on one O, it has 6 O at 1.84 to 2.14 Å, where Ta had 6 O at 2.00 Å, and one O atom has moved 0.9 Å off its site, and two O have formed a bond of 1.48 Å.", "At a charge of +2, HSE06 leaves a force of 1.9 eV/Å, net of any in the perfect cell, on an atom, so that state might gain up to some tenths of an eV by relaxing.", "Where Ti has a partly filled d or f shell, its levels are less sure, since its structures and spins come from semilocal functionals, and a hybrid too can misplace such a shell. That near the valence-band top, and at so high a charge, (+2/+1) may not lie in the gap at all, given the error of the correction for the cell's size."], "on_the_method": {"known_error": "Only two deep acceptors' levels were checked, which were 0.06 and 0.13 eV deeper than measured."}}, "run_times": {"this_property": ["Our DFT code, r²SCAN single point (20 atoms, 36 k-points): 9 s on 4 vCPUs (AMD EPYC).", "Our DFT code, r²SCAN single point (20 atoms, 108 k-points): 12 s on 16 vCPUs (AMD EPYC).", "Our DFT code, HSE06 single point with band energies (20 atoms, 18 k-points, bands at 4 k-points): 1.7 min on 16 vCPUs (AMD EPYC).", "Our DFT code, r²SCAN single point with band energies (20 atoms, 75 k-points, bands at 4 k-points): 13 s on 4 vCPUs (AMD EPYC).", "Our DFT code, r²SCAN DFPT Γ-point phonons, permittivity and Born charges with their ground state (20 atoms, 36 k-points, further k-points of its own for the field's response): 80 s on 16 vCPUs (AMD EPYC).", "pydefect, finite-size charge corrections, 23 runs: 2 to 3 s each on 4 vCPUs, summing to 48 s.", "Its runs, timed or not, include those on the perfect crystal, and the semilocal search for the defect's structures."]}}